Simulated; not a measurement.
{"formula": "HfRhIrZn", "space_group": "F-43m", "property": "plasma frequency and Fermi velocity", "method": {"name": "r²SCAN", "program": "The DFT code and BoltzTraP2 26.3.1", "known_error": "In our tests on 28 metals, its plasma frequencies missed the measured ones by 13% in the median and were mostly too high, most of all in the magnets Fe and FeSn, at 1.7 and 2.6 times the measured."}, "notes": ["BoltzTraP2 interpolated the bands from 120 irreducible k-points. The sums over the Fermi surface are at 300 K, without spin–orbit coupling. The plasma frequency is Drude's, unscreened. All electrons are taken to have one mean free path λ, which isn't calculated. Correlations that make electrons heavier are left out."], "values": {"plasma_frequency_eV": 2.72, "rms_fermi_velocity_1e5_m_per_s": 6.55, "resistivity_times_mean_free_path_1e-16_ohm_m2": 47.4}, "structure": {"cell": {"a": 6.251}, "sites": [["Hf", "4a", 0, 0, 0], ["Rh", "4c", 0.25, 0.25, 0.25], ["Ir", "4d", 0.75, 0.75, 0.75], ["Zn", "4b", 0.5, 0.5, 0.5]], "relaxed_in": "r²SCAN", "starting_structure": "a calculated one from the Alexandria database"}, "ground_state": {"method": "r²SCAN", "program": "dft", "energy_above_hull_meV_per_atom": 0, "magnetic_order": "none"}, "notes_on_the_results": {"notes": ["On their own k-mesh, these sums have 0.10 states per eV and atom at the Fermi level."]}, "run_times": {"this_property": ["r²SCAN single point with band energies, 3 runs (4 atoms, 9×9×9 k-mesh): from 8 s (bands at 56 k-points) to 18 s (bands at 320 k-points) on 4 vCPUs (AMD EPYC), summing to 40 s.", "BoltzTraP2, band interpolation and Boltzmann transport, 2 runs (4 atoms, 5 bands): 10 s (56 irreducible k-points) and 10 s (120 irreducible k-points) on 4 vCPUs (AMD EPYC).", "Together these used 4.0 vCPU-minutes."]}}